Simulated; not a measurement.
{"formula": "La4PtBr5", "space_group": "P-1", "property": "relaxed structure and formation energy", "method": {"name": "r²SCAN+rVV10", "program": "dft"}, "notes": ["A learned potential took the relaxation's first steps, and DFT finished it. No distortion of lower symmetry was looked for, except any that an order of spins or orbitals brings, so the crystal may be unstable against one.", "The values with spin–orbit coupling rest on a further run, with no atom moved and the spins started along c. All the others leave it out.", "The hull is built from a list of measured and predicted phases of these elements, in the same method. Most of those were relaxed by a learned potential and then loosely by DFT, which in a few left the potential's cell as it was.", "In our tests the cohesive energies of 22 transition metals missed by 0.4 eV per atom on average, and a compound carries its elements' errors in proportion.", "A label such as La1 counts that element's sites, in the structure's order.", "The formation energy is relative to double hcp La, fcc Pt and solid Br₂.", "Its gap is called direct or indirect in the zone of the magnetic cell, which is twice as large as the crystal's primitive cell and folds its bands.", "r²SCAN+rVV10 can choose the wrong magnetic order, or give one to a crystal that really has none."], "caution": "Some of these results are doubtful; see the notes after them.", "structure": {"cell": {"a": 8.181, "b": 8.666, "c": 10.091, "alpha": 115.07, "beta": 101.01, "gamma": 91.61}, "sites": [["La", "2i", 0.0723, 0.1772, 0.3541], ["La", "2i", 0.2407, 0.2246, 0.0033], ["La", "2i", 0.2607, 0.7786, 0.0033], ["La", "2i", 0.3955, 0.8232, 0.6461], ["Pt", "1a", 0, 0, 0], ["Pt", "1d", 0.5, 0, 0], ["Br", "1c", 0, 0.5, 0], ["Br", "1e", 0.5, 0.5, 0], ["Br", "2i", 0.1611, 0.547, 0.6658], ["Br", "2i", 0.1684, 0.1192, 0.6658], ["Br", "2i", 0.3304, 0.9002, 0.3419], ["Br", "2i", 0.3362, 0.4422, 0.3419]], "relaxed_in": "r²SCAN+rVV10", "before_relaxation": {"source": "a calculated one from the Alexandria database", "space_group": "C2/m", "cell": {"a": 19.418, "b": 4.201, "c": 8.959, "beta": 105}, "sites": [["La", "4i", 0.1571, 0, 0.0966], ["La", "4i", 0.4997, 0, 0.2214], ["Pt", "2a", 0, 0, 0], ["Br", "2c", 0, 0, 0.5], ["Br", "4i", 0.3281, 0, 0.1547], ["Br", "4i", 0.3329, 0, 0.6507]]}}, "values": {"formation_energy_eV_per_atom": -1.846, "energy_above_hull_meV_per_atom": 6, "cohesive_energy_eV_per_atom": 4.89, "band_gap_eV": 0.18, "gap_is_direct": false, "least_direct_gap_eV": 0.2, "density_g_per_cm3": 6.05, "volume_Å3_per_atom": 31.56, "magnetic_order": "antiferromagnetic", "kind_of_order_is_decided_in_this_method": true, "net_moment_μB_per_formula_unit": 0.0, "formation_energy_with_spin_orbit_eV_per_atom": -1.841, "band_gap_with_spin_orbit_eV": 0.19, "dimensions_of_bonding": 3, "is_polar": false, "nearest_neighbours_Å": {"La–Pt": 2.72, "La–Br": 3.05}, "neighbours": {"La1 and La4": "6 Br at 3.11 to 3.36 Å, 1 Pt at 3.16 Å and 1 La at 3.83 Å [distorted LaBr₆ trigonal prism]", "La2 and La3": "2 Pt at 2.72 to 2.91 Å and 4 Br at 3.05 to 3.16 Å", "Pt1 and Pt2": "6 La at 2.72 to 3.16 Å [octahedron, uneven bonds, angles 87 to 93°]", "Br1, Br2, Br3 and Br4": "4 La at 3.06 to 3.34 Å", "Br5 and Br6": "4 La at 3.05 to 3.36 Å"}, "lowest_mixture_of_other_formulas": [{"formula": "La3PtBr3", "space_group": "I4_132", "share_of_atoms": 0.7, "formation_energy_eV_per_atom": -1.755, "structure_is_by_analogy": true}, {"formula": "La2Br5", "space_group": "P2_1/m", "share_of_atoms": 0.233, "formation_energy_eV_per_atom": -2.213, "structure_is_from": "the Materials Project"}, {"formula": "LaBr", "space_group": "P6_3/mmc", "share_of_atoms": 0.067, "formation_energy_eV_per_atom": -1.605, "structure_is_by_analogy": true}], "energy_above_that_mixture_meV_per_atom": 6}, "notes_on_the_results": {"notes": ["The crystal's relaxation began in space group C2/m with 10 atoms in the primitive cell, and didn't keep that symmetry.", "Through their 6 Br, La1 and La4 each share edges with 6 La, and corners with 6 La (La–Br–La 84 to 156°). Through their 4 Br, La2 and La3 each share an edge with 1 La, and corners with 10 La (La–Br–La 81 to 180°). That count leaves out Pt.", "Another structure of this formula, one from Alexandria in space group Immm, lies 7 meV per atom above the crystal.", "The pattern of the opposed spins is in doubt, since the order that was lowest in rougher runs seems to lack a change of structure by which the ground state gained.", "Spin–orbit coupling changes the gap by at most a third, and on average narrows the direct gaps by under a third of the least one, so the bands are taken not to be inverted by it. Its band edges weren't searched for again with spin–orbit coupling, so its gap with that may be too wide.", "In r²SCAN+rVV10, a gap as narrow as this crystal's is often half the real one, or less."], "on_the_method": {"known_error": "On compounds with a large volume per atom in our tests, it missed measured formation enthalpies by 0.06 eV per atom and volumes by 1.7% on average. Its competing phases and elements may have used any of our builds. Put on one zero, their energies agreed within 0.13 meV per atom in nine of ten, but about one magnetic run in fifty ended in another state."}}, "run_times": {"relaxation_and_ground_state": ["The learned potential PET-MAD, first guess at the structure, which DFT may not use (10 atoms): 17 s on 4 vCPUs (Intel Xeon).", "r²SCAN+rVV10 single point, 2 runs (10 atoms): 14 s (64 k-points, light settings) and 45 s (36 k-points, spin-polarised) on 4 vCPUs (Intel Xeon).", "r²SCAN+rVV10 single point, 21 runs (spin-polarised, light settings): from 5 s (10 atoms, 64 k-points) to 2.5 min (40 atoms, 36 k-points) on 16 vCPUs, summing to 14 min.", "r²SCAN+rVV10 relaxation, 15 runs: from 13 s (10 atoms, 135 k-points, 3 steps) to 16 min (40 atoms, 48 k-points, spin-polarised, 11 steps) on 16 vCPUs, summing to 56 min.", "r²SCAN+rVV10 relaxation (40 atoms, 100 k-points, spin-polarised, 3 steps): 2.0 h on 16 vCPUs (Intel Xeon).", "r²SCAN+rVV10 single point with band energies, 7 runs (40 atoms, spin-polarised): from 92 s (12 k-points, bands at 14 k-points) to 13 min (100 k-points, bands at 99 k-points) on 16 vCPUs (Intel Xeon), summing to 51 min.", "r²SCAN+rVV10+SOC single point with band energies (40 atoms, 12 k-points, bands at 14 k-points): 7.5 min on 16 vCPUs (Intel Xeon).", "Together these used 67 vCPU-hours."]}}